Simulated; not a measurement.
{"formula": "CsPbScI6", "space_group": "P312", "property": "spin–orbit splittings at the band edges", "method": {"name": "r²SCAN with spin–orbit coupling", "program": "dft", "known_error": "In our tests on 11 semiconductors with no atom heavier than tellurium, r²SCAN's split-off energies were typically 5% under the measured ones (in Carrier and Wei, arXiv:cond-mat/0403409), while its gaps are usually too narrow, and its spin splittings have had only one test against measurement (Sakano et al., arXiv:1205.3005)."}, "notes": ["The bands, and so the gap, were made self-consistent with spin–orbit coupling, with no atom moved.", "Coordinates of k are in the reciprocal axes of the conventional cell.", "The remaining notes are on the crystal's structure and ground state.", "The gap of a halide in r²SCAN+rVV10 is typically 25 to 35% too narrow, by our tests.", "With spin–orbit coupling a gap in r²SCAN+rVV10 is usually too narrow, so it needn't be nearer the real one than the gap without."], "values": {"r²SCAN_gap_without_the_coupling_eV": 2.69, "r²SCAN_gap_with_the_coupling_eV": 2.39, "valence_top_at": "near k = (0.33, 0.33, 0.33)", "conduction_bottom_at": "near k = (0.33, −0.17, 0.05)", "valence_spin_splitting_meV": 180, "conduction_spin_splitting_meV": 85}, "structure": {"cell": {"a": 7.948, "c": 8.059}, "sites": [["Cs", "1a", 0, 0, 0], ["Pb", "1d", "1/3", "2/3", 0.5], ["Sc", "1f", "2/3", "1/3", 0.5], ["I", "6l", 0.3859, 0.0295, 0.714]], "relaxed_in": "r²SCAN+rVV10", "starting_structure": "a calculated one from the Alexandria database"}, "ground_state": {"method": "r²SCAN+rVV10", "program": "dft", "energy_above_hull_meV_per_atom": 62, "magnetic_order": "none"}, "notes_on_the_results": {"notes": ["Without the coupling, neither edge is a threefold level that lies clear of the other bands, so no split-off energy is given.", "Spins at the valence edge: the band's two branches lie 178 meV apart, with their spins along [0 0 1]. The edge is a valley away from the k-points at which time reversal makes them meet, so it has no linear coefficient. Of such points the band comes nearest to the edge at M, 162 meV lower, near which its branches part by 2αk, with α of 0.65 eV Å roughly along [0 1 0], 0.35 along [2 1 0], and 0.13 at right angles to both.", "Spins at the conduction edge: the band's two branches lie 85 meV apart. The edge is a valley away from the k-points at which time reversal makes them meet, so it has no linear coefficient. Of such points the band comes nearest to the edge at A, 21 meV higher, near which its branches part by 2αk, with α of 0.06 eV Å along [0 0 1] and 0.05 across it."]}, "run_times": {"this_property": ["r²SCAN single point, 2 runs (9 atoms): 14 s (3×3×3 k-mesh) and 16 s (5×5×5 k-mesh) on 4 vCPUs (Intel Xeon).", "r²SCAN single point with band energies, 3 runs (9 atoms, 3×3×3 k-mesh): from 14 s (bands at 12 k-points) to 44 s (bands at 39 k-points) on 4 vCPUs (Intel Xeon), summing to 97 s.", "r²SCAN+SOC single point with band energies (9 atoms, 3×3×3 k-mesh, with a search for the band edges over many further k-points): 52 s on 16 vCPUs (Intel Xeon).", "Together these used 22 vCPU-minutes."]}}